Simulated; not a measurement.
{"formula": "VCoB", "space_group": "P-62m", "property": "magnetic ordering temperature, exchange couplings and magnons", "method": {"name": "r²SCAN linear response, with a classical Monte Carlo", "program": "The DFT code and UppASD 6.0.2"}, "notes": ["The spins are turned slightly, with all the electrons free to relax, and the energy is mapped on E = −Σ J e·e over pairs of unit vectors, so a positive J favours parallel spins.", "The Curie–Weiss temperature is much rougher than an ordering temperature, and can have the wrong sign where couplings compete.", "A coupling's neighbours are the number of such pairs that an atom of its first site has, on average.", "The remaining notes are on the crystal's structure and ground state.", "r²SCAN puts the magnetic metals Cr, Fe and Co too low in energy beside many of their compounds, so one that has been made can seem unstable, most of all where that element is among its competing phases.", "r²SCAN can give a metal moments that are too large, or that the real one lacks, and can choose the wrong order."], "caution": "Some of these results are doubtful; see the notes after them.", "structure": {"cell": {"a": 5.771, "c": 2.946}, "sites": [["V", "3f", 0.4108, 0, 0], ["Co", "3g", 0.7497, 0, 0.5], ["B", "1a", 0, 0, 0], ["B", "2d", "1/3", "2/3", 0.5]], "relaxed_in": "r²SCAN", "starting_structure": "a calculated one from the Open Quantum Materials Database"}, "values": {"curie_temperature_K": 324, "mean_field_temperature_K": 428, "curie_weiss_temperature_K": 413, "model_keeps_the_order": true, "magnon_bandwidth_meV": 415, "spin_wave_stiffness_meV_Å2": 474, "exchange_stiffness_pJ_per_m": 11, "mean_spins_with_what_they_induce_μB": {"V": 0.5, "Co": 1.11}, "chief_couplings": [{"pair": "V–Co", "distance_Å": 2.45, "neighbours": 2, "J_meV": 9.9}, {"pair": "V–Co", "distance_Å": 2.54, "neighbours": 4, "J_meV": 9.0}, {"pair": "V–Co", "distance_Å": 4.09, "neighbours": 2, "J_meV": 2.4}, {"pair": "Co–Co", "distance_Å": 2.5, "neighbours": 2, "J_meV": 22.9}, {"pair": "Co–Co", "distance_Å": 2.95, "neighbours": 2, "J_meV": 7.3}, {"pair": "Co–Co", "distance_Å": 5.89, "neighbours": 2, "J_meV": -4.8}, {"pair": "V–V", "distance_Å": 2.95, "neighbours": 2, "J_meV": 3.9}, {"pair": "V–V", "distance_Å": 3.02, "neighbours": 4, "J_meV": -2.8}]}, "ground_state": {"method": "r²SCAN", "program": "dft", "energy_above_hull_meV_per_atom": 66, "magnetic_order": "ferromagnetic"}, "notes_on_the_results": {"notes": ["In this calculation it is a metal.", "All of one atom's couplings add up to: V +75.3, Co +134 meV. The model fades them out between 12 and 24 Å, and each sum is of the faded ones, though the chief couplings are given whole.", "In the model this order is stable against every small turn, so no spiral, canting or other order lies lower.", "Moments this small change their size as they turn, which the model leaves out, so the temperatures may be wrong by a factor of two or more.", "The magnons are from linear spin-wave theory without anisotropy. Their stiffness is the geometric mean of three principal values that run from 310 to 580 meV Å². The higher magnons would be broadened by the electrons' spin flips. The model holds these small moments at a fixed size, so its magnons may be far off.", "The response is on a k-mesh of 1,377 points, with a smearing of 0.1 eV.", "A metal's distant couplings converge slowly. In our test on 142 metals of up to 16 atoms, by the force theorem, a k-mesh 1.5 times as fine, with the couplings faded out by 36 Å, changed the mean-field temperature by a median 1%. It changed those stiffnesses and magnon speeds that we would give as values by a median 3%, and one in ten by over 14%, and it reversed the order's stability against small turns in 9 of the metals."]}, "run_times": {"this_property": ["r²SCAN single point (9 atoms, 225 k-points, spin-polarised, light settings): 12 s on 4 vCPUs (Intel Xeon).", "r²SCAN single point with exchange couplings (9 atoms, 1,377 k-points, spin-polarised): 44 min on 8 vCPUs (Intel Xeon).", "UppASD, classical Heisenberg Monte Carlo temperature scan with the model's ground state and spin waves (6 spins and 12,303 couplings per cell, supercells of some thousands of spins): 12 min on 4 vCPUs (AMD EPYC).", "Together these used 6.7 vCPU-hours."]}}